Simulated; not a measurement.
{"formula": "MgCuAl2", "space_group": "Cmcm", "property": "surface energy and work function", "of": {"face": "(1 0 0)", "termination": "MgCuAl2, with MgCuAl2 at 1.99 Å beneath it as cut"}, "method": {"name": "r²SCAN on a slab", "program": "dft", "known_error": "In our r²SCAN tests, work functions were 0.2 eV too low on average and up to 0.7 (37 faces of 16 crystals), and five elements' mean surface energies within 21% of measurement; compounds' are untested."}, "notes": ["The surface stress is rough: in our test on one face of a metal, it went from 0.8 to 1.9 N/m with the mesh and the thickness.", "The cut breaks 24.6 Mg–Al (3.03 to 3.10 Å), 12.3 Cu–Al (2.52 Å), 6.1 Al–Al (2.88 Å) and 6.1 Mg–Cu (2.82 Å) bonds per nm², for the two new faces together.", "The slab is bare and stoichiometric. A learned potential (PET-OMat) chose its cut and starting positions, from which r²SCAN relaxed it. A reconstruction may have been missed, and no other thickness was tried."], "structure": {"cell": {"a": 3.989, "b": 9.224, "c": 7.052}, "sites": [["Mg", "4c", 0, 0.0653, 0.25], ["Cu", "4c", 0, 0.7807, 0.25], ["Al", "8f", 0, 0.3548, 0.0554]], "relaxed_in": "r²SCAN", "starting_structure": "a measured one from the Crystallography Open Database", "slab": {"atoms": 48, "thickness_A": 12.0, "surface_cell": {"a": 7.05, "b": 9.22, "gamma": 90.0}}}, "values": {"surface_energy_J_per_m2": 1.34, "work_function_eV": 4.37, "tensile_surface_stress_averaged_over_directions_N_per_m": 1.0, "outer_atoms_move_out_from_slab_middle_A": {"Mg": -0.09, "Cu": -0.06, "Al": -0.01}}, "ground_state": {"method": "r²SCAN", "program": "dft", "energy_above_hull_meV_per_atom": 0, "magnetic_order": "none"}, "run_times": {"this_property": ["The learned potential PET-OMat, first guess at the structure, which DFT may not use (8 atoms): 10 s on 4 vCPUs (AMD EPYC).", "The learned potential PET-OMat, screening and relaxations of candidate slabs, 4 runs (at most 112 atoms): from 29 s (1 face) to 3.5 min (14 faces) on 16 vCPUs, summing to 5.4 min.", "r²SCAN relaxation in a fixed cell, 4 runs (cell with vacuum): from 23 s (24 atoms, 60 k-points, 4 steps) to 69 s (32 atoms, 40 k-points, 5 steps) on 16 vCPUs (AMD EPYC), summing to 2.7 min.", "r²SCAN single point, 7 runs: from 11 s (8 atoms, 1,960 k-points) to 82 s (32 atoms, 88 k-points, cell with vacuum) on 16 vCPUs (AMD EPYC), summing to 4.1 min.", "r²SCAN single point (8 atoms, 1,680 k-points): 33 s on 4 vCPUs (Intel Xeon 6975P-C).", "Together these used 3.3 vCPU-hours.", "These runs were for 4 cuts of its faces together."]}}